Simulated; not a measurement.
{"formula": "La4SiO8", "space_group": "Pnma", "property": "point defect", "of": {"defect": "interstitial La"}, "method": {"name": "HSE06 supercell at one k-point, with the atoms held where r²SCAN left them after a search in PBEsol, and corrected for its size", "program": "VASP 6.6.1, with our DFT code for the band gap and the permittivities, and pydefect 0.10.1 for the correction"}, "notes": ["Charges from +4 to −3 were calculated, in a supercell of 104 atoms whose images lie 9.6 Å apart. There, at one mean-value k-point, away from Γ, VASP relaxed 22 defect structures with PBEsol, and then, with r²SCAN, the best at each charge that the defect held. A relaxation stops, often at its first step in the second functional, once it is predicted to gain under 4 meV more in the first or 8 meV in the second, and that gain is counted. One that runs out of steps may have up to 50 meV left. The size correction (after Kumagai and Oba) uses a static permittivity of 15.2 to 19.7 by axis.", "Each charge's spin was chosen at a k-point that splits degenerate levels, and in PBEsol unless another came close there, so a higher one may be the true one. Only its likeliest places were calculated, so a lower one may have been missed. Only the nearest neighbours are listed, so longer bonds may be left out.", "The remaining notes are on the crystal's structure and ground state.", "The gap in r²SCAN is typically 20 to 30% too narrow, by our tests."], "caution": "Some of these results are doubtful; see the notes after them.", "structure": {"cell": {"a": 18.127, "b": 7.642, "c": 5.795}, "sites": [["La", "4c", 0.0095, 0.25, 0.0124], ["La", "4c", 0.2185, 0.25, 0.0275], ["La", "8d", 0.1053, 0.0085, 0.514], ["Si", "4c", 0.3082, 0.25, 0.4927], ["O", "4c", 0.1166, 0.25, 0.2592], ["O", "4c", 0.1246, 0.25, 0.7688], ["O", "4c", 0.3386, 0.25, 0.7605], ["O", "4c", 0.3764, 0.25, 0.3014], ["O", "8d", 0.0043, 0.5148, 0.26], ["O", "8d", 0.2409, 0.5747, 0.9328]], "relaxed_in": "r²SCAN", "starting_structure": "a guess, made by putting other elements into another crystal's structure, and relaxing or resizing it with learned potentials"}, "values": {"host_band_gap_eV": 5.7, "stable_charges": null, "transition_levels": [{"charges": "+4/+3", "above_valence_band_eV": 0.03, "below_conduction_band_eV": 5.67}, {"charges": "+3/+2", "above_valence_band_eV": 4.01, "below_conduction_band_eV": 1.69}, {"charges": "+2/+1", "above_valence_band_eV": null, "below_conduction_band_eV": null}, {"charges": "+1/-2", "above_valence_band_eV": null, "below_conduction_band_eV": null}, {"charges": "-2/-3", "above_valence_band_eV": null, "below_conduction_band_eV": null}]}, "ground_state": {"method": "r²SCAN", "program": "our DFT code", "energy_above_hull_meV_per_atom": 0, "magnetic_order": "none"}, "notes_on_the_results": {"notes": ["VASP then ran HSE06 on eight of the defect's structures and on the perfect cell, with the atoms held. Those are the states that were stable in r²SCAN or might become so, with any other spin that lay lowest in PBEsol but that neither of the two could hold, and the hybrid hasn't tested any other charge. The valence-band top is the perfect cell's highest level, moved by r²SCAN's step from its k-point to the true top, and the gap of 5.7 eV is HSE06's by our DFT code.", "The study in r²SCAN has these doubts. At a charge of +1 the electron settles on La, whose empty 4f levels r²SCAN puts too low, so that charge's energy and levels aren't settled. Whether a charge more negative than +1 is stable isn't known, since that turns on an energy that this method can't give. The hybrid ran only on its structures, so a level beside a charge of +1 isn't settled here either.", "As the Fermi level rises through the gap, the defect's charge seems to go from +4 to +3, then +2, then +1, then −2, then −3. (+4/+3) lies 0.03 eV above the valence-band top and 5.67 eV below the conduction-band bottom. (+3/+2) lies 4.01 eV above the valence-band top and 1.69 eV below the conduction-band bottom. (+2/+1) isn't settled, and came out 4.30 eV above the valence-band top and 1.40 eV below the conduction-band bottom. (+1/−2) isn't settled, and came out 4.94 eV above the valence-band top and 0.76 eV below the conduction-band bottom. It takes more than one electron at once (negative U), and there the charge 0 lies 0.01 eV higher and −1 lies 0.12 eV higher. (−2/−3) isn't settled, and came out 5.41 eV above the valence-band top and 0.29 eV below the conduction-band bottom.", "Counting from the valence-band top, the study from r²SCAN's energies, in the same gap, has (+4/+3) at 0.28 eV; (+3/+2) at 3.91 eV; (+2/+1) at 4.15 eV; (+1/0) at 4.80 eV; (0/−2) at 4.87 eV. Not all of that study's levels are settled.", "At a charge of +3, it has 6 O at 2.19 to 2.65 Å. At a charge of +2, with one unpaired electron and 43% of the atoms' spin on one La, it has 7 O at 2.34 to 2.74 Å. At a charge of +4, with one unpaired electron and 68% of the atoms' spin on two O, it has 6 O at 2.26 to 2.47 Å. At a charge of +1, with two unpaired electrons and 40% of the atoms' spin on one La, it has 7 O at 2.37 to 2.67 Å. At a charge of −2, with one unpaired electron and 61% of the atoms' spin on four La, it has 2 La at 2.68 to 3.06 Å, 6 O at 2.69 to 3.25 Å and 1 Si at 2.97 Å, and 2 O atoms have moved 2.0 to 2.1 Å off their sites.", "Where La has a partly filled d or f shell, its levels are less sure, since its structures and spins come from semilocal functionals, and a hybrid too can misplace such a shell. Much of the conduction-band bottom lies on La, whose 4f levels r²SCAN misplaces, so the defect's levels are less sure than usual. That near the valence-band top, and at so high a charge, (+4/+3) may not lie in the gap at all, given the error of the correction for the cell's size. That near the conduction-band bottom, and at so high a charge, (−2/−3) may not lie in the gap at all, given the error of the correction for the cell's size.", "In the study in r²SCAN, the last hole at a charge of +4 is bound hardly more deeply, if at all, than one that traps itself in the perfect crystal, which gains 0.85 eV with its self-interaction avoided. So it may belong or pass to the host, and that charge may not be stable. HSE06 often makes so wide a gap too narrow, by a few tenths of an eV or, in the widest, by over 2 eV, so levels may lie further from one edge or both than is given, and one just inside the true gap may be missed."], "on_the_method": {"known_error": "This sort of defect wasn't checked systematically, but donors' levels deeper than 0.1 eV were 0.3 eV from measured ones on average, and anion vacancies' 0.5 eV."}}, "run_times": {"this_property": ["Our DFT code, r²SCAN single point (52 atoms, 12 k-points): 14 s on 4 vCPUs (AMD EPYC).", "Our DFT code, HSE06 single point with band energies (52 atoms, 8 k-points, bands at 2 k-points): 5.4 min on 32 vCPUs (AMD EPYC).", "Our DFT code, r²SCAN single point with band energies (52 atoms, 30 k-points, bands at 4 k-points): 11 s on 16 vCPUs (AMD EPYC).", "Our DFT code, r²SCAN DFPT Γ-point phonons, permittivity and Born charges with their ground state (52 atoms, 12 k-points, further k-points of its own for the field's response): 3.9 min on 16 vCPUs (Intel Xeon).", "pydefect, finite-size charge corrections, 37 runs: 2 to 6 s each on 4 vCPUs, summing to 1.9 min.", "Its runs, timed or not, include those on the perfect crystal, and the semilocal search for the defect's structures."]}}